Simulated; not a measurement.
{"fragment": "BHCl2", "formula": "BHCl2", "face": "Ru(0001)", "about": "Part of a network of reactions for the thermal atomic layer deposition of Ru on itself. The slab was cut from the crystal at rev-vdW-DF2's lattice (a = 2.711, c = 4.276 Å), and is 6.4 Å thick, with its lowest 50% of atoms held. In rev-vdW-DF2's tests of this slab with Cl, CO and an adatom, a finer k-mesh than the energies' moved an energy of adsorption by up to 0.01 eV (0.5%), a wider cell (where the site was the same) by 0.01 eV (0.6%), and more held layers by 0.07 eV (3.3%), where the percentages are of those energies' mean size.", "method": "Plane-wave PAW DFT. rev-vdW-DF2 made the structures and vibrations, from starts that learned potentials proposed, and r²SCAN+rVV10, optB88-vdW and RPBE are single points on those structures. optB88-vdW is close kin to rev-vdW-DF2, so their agreement shows little, and RPBE has no dispersion, so it binds large fragments too weakly. A star marks what is adsorbed. Each fragment is alone in its cell on a clean face, where a film that grows is crowded and rough. Energies are electronic, with no zero-point energy unless they say so. The slab is Ru64, with its lowest 32 atoms held, in a cell of 1.02 nm² by 22.5 Å, with a dipole correction. Its k-mesh is 2×2 shifted for structures and 3×3 shifted for energies, which are extrapolated from a Gaussian smearing of 0.2 eV. Each energy had a search for lower electronic states. rev-vdW-DF2's also tested for a magnet, and the other methods have spin only where it found one. Free molecules and solids were relaxed in rev-vdW-DF2 too, in cells and meshes of their own, and each method has one cutoff for them and the slab. Atoms count as bonded within 1.22 times the sum of their covalent radii plus 0.1 Å, and hollows of different stacking aren't told apart. Wavenumbers are with the slab held still, so by the reduced mass the stretch of a bond to one of its atoms is too low, by up to about half where that atom is much the lighter.", "search": "The learned potential PET-MAD relaxed 112 starts, which were made by docking it at random sites. It then tried 64 changes to the lowest. Another learned potential relaxed 144 more starts. DFT relaxed 2 of the proposed structures.", "known_errors": ["Against 9 binding energies of H, O and small molecules on Ru, Rh and Ir, derived from measurements, the mean absolute error was 0.33 eV (29% of the mean size) in rev-vdW-DF2, 0.49 (43%) in r²SCAN+rVV10, 0.33 (29%) in optB88-vdW and 0.29 (25%) in RPBE. In rev-vdW-DF2, all of them were too strong. RPBE's error is mostly that of NH₃ and two alkanes, which it binds too weakly or not at all. In rev-vdW-DF2, 7 differences between them of over 0.2 eV (0.61 on average) were 25% off, and 100% had the right sign. So rev-vdW-DF2 missed our pass mark (0.2 eV and 25%, with differences under 50% off and 85% right in sign). Trends between faces are barely tested. No measured case had a halogen, a precursor or a large ligand, or was on Mo or a compound.", "A random 75 early fragments were searched again, about three times as hard and from another seed. In rev-vdW-DF2 that found a state over 0.1 eV lower (3% of a mean formation energy) in 6 of them, by at most 0.8 eV. The larger ones among them had had about 50 to 65 starts on PET-MAD, where later ones have 112."], "first_starts_that_became_something_else_on_PET-MAD": {"BHCl* + Cl*": 8, "BH* + 2 Cl*": 2}, "adsorption_energy_eV": {"reaction": "BHCl2(g) → BHCl2*", "rev-vdW-DF2": -2.15, "r²SCAN+rVV10": -2.53, "optB88-vdW": -1.99, "RPBE": -1.05, "range": "1.48 eV, 77% of their mean size (0.54 eV without RPBE)", "signs": "agree"}, "formation_energy_eV": {"reaction": "2 HCl(g) + BH3(g) → BHCl2* + 2 H2(g)", "rev-vdW-DF2": -3.93, "r²SCAN+rVV10": -4.31, "optB88-vdW": -3.78, "RPBE": -2.66, "range": "1.65 eV, 45% of their mean size (0.53 eV without RPBE)", "signs": "agree"}, "desorption": {"about": "Whole, by detailed balance with an ideal gas, assuming that every collision sticks with no barrier, on 15 sites a nm². It may react sooner. The adsorbate's atoms vibrate harmonically on a rigid slab, with imaginary modes and those under 50 cm⁻¹ raised to that, which understates the entropy of what is loosely bound.", "°C": [200, 300, 400], "rev-vdW-DF2_zero_point_change_on_adsorbing_eV": -0.02, "free_energy_of_adsorption_at_10_Pa_eV": {"rev-vdW-DF2": [-0.89, -0.63, -0.37], "r²SCAN+rVV10": [-1.27, -1.01, -0.76], "optB88-vdW": [-0.73, -0.47, -0.21], "RPBE": [0.21, 0.47, 0.73]}, "log10_rate_constant_per_s": {"rev-vdW-DF2": [-5.5, -1.6, 1.1], "r²SCAN+rVV10": [-9.6, -5.0, -1.8], "optB88-vdW": [-3.8, -0.2, 2.3], "RPBE": [6.2, 8.1, 9.3], "range": [15.8, 13.1, 11.1], "range_without_RPBE": [5.8, 4.8, 4.1]}}, "in_rev-vdW-DF2": {"bonded": "Cl to 1 Ru (×2); B to 3 Ru; H to 1 Ru", "bonds_to_the_slab_Å": {"Cl1–Ru(s)": [2.47], "B2–Ru(s)": [2.17, 2.31, 2.32], "H3–Ru(s)": [1.78], "Cl4–Ru(s)": [2.47]}, "own_bonds_Å": {"Cl1–B2": 1.9, "B2–H3": 1.34, "B2–Cl4": 1.9}, "bader_charge_e": -0.43, "bader_charges_e": {"Cl1": -0.56, "B2": 1.05, "H3": -0.37, "Cl4": -0.56}, "work_function_eV": {"clean": 5.3, "with_it": 5.02}, "d_band_centre_of_the_bonded_atoms_when_clean_eV": -1.46, "largest_move_of_a_slab_atom_Å": 0.09, "wavenumbers_cm-1": "50 91 111 195 204 257 373 533 545 707 1293 1686", "poses_and_their_eV_above_it_on_the_structures_mesh": [["Cl to 1 Ru (×2); B to 3 Ru; H to 1 Ru", 0.0], ["Cl to 1 Ru (×2); B to 3 Ru; H to 1 Ru", 0.05]], "structure_Å": "Cl1 0.00 0.00 2.52; B2 0.16 -1.67 1.64; H3 -0.99 -2.33 1.83; Cl4 1.53 -2.66 2.52; Ru(s) 0.27 0.03 0.07; Ru(s) -1.13 -2.41 0.06; Ru(s) 1.68 -2.41 0.06"}, "run_times": ["a search for a fragment's poses with the learned potential PET-MAD (68 atoms): 504 s on 16 vCPUs (Intel Xeon).", "relaxations with a learned potential, and not DFT (68 atoms): 18 s on one shared H100.", "rev-vdW-DF2 relaxation of a slab, 3 runs (64 to 68 atoms): 29 to 54 s each on 16 vCPUs (AMD EPYC, Intel Xeon).", "rev-vdW-DF2 single point on a slab, with a search for lower electronic states, 3 runs (64 to 68 atoms): 16 to 785 s each on 16 vCPUs (AMD EPYC).", "r²SCAN+rVV10 single point on a slab, with a search for lower electronic states, 2 runs (64 to 68 atoms): 118 to 130 s each on 16 vCPUs (AMD EPYC).", "optB88-vdW single point on a slab, with a search for lower electronic states, 2 runs (64 to 68 atoms): 32 to 140 s each on 16 vCPUs (AMD EPYC, Intel Xeon).", "RPBE single point on a slab, with a search for lower electronic states, 2 runs (64 to 68 atoms): 24 to 45 s each on 16 vCPUs (AMD EPYC).", "rev-vdW-DF2 force constants of an adsorbate by finite differences in the DFT code (68 atoms): 387 s on 16 vCPUs (AMD EPYC)."]}